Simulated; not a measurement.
{"formula": "PdSe2", "space_group": "P2_1/c", "property": "self-trapping of a carrier as a small polaron", "of": {"carrier": "hole"}, "method": {"name": "r²SCAN+rVV10 supercell at one k-point, searched from several distortions in PBEsol, with the carrier's self-interaction avoided by taking its energy from an orbital of the distorted, neutral cell and its forces from a run with a twentieth of it", "program": "VASP 6.6.1, with our DFT code for the permittivities", "known_error": "In 34 cases in oxides and halides, of which only three were free holes, it agreed with measurement on whether a carrier traps itself."}, "caution": "Some of these results are doubtful; see the notes after them.", "values": {"trapping_energy_eV": 0.0}, "structure": {"cell": {"a": 4.176, "b": 5.723, "c": 5.88, "beta": 110.62}, "sites": [["Pd", "2a", 0, 0, 0], ["Se", "4e", 0.191, 0.1098, 0.6658]], "relaxed_in": "r²SCAN+rVV10", "starting_structure": "a calculated one from the Alexandria database"}, "ground_state": {"method": "r²SCAN+rVV10", "program": "our DFT code", "energy_above_hull_meV_per_atom": 10, "magnetic_order": "none"}, "notes_on_the_results": {"notes": ["The supercell has 48 atoms, and its images lie 10.1 Å apart. In that cell, at one mean-value k-point, away from Γ, VASP relaxed five starting distortions with PBEsol, in which none bound the hole, and then the likeliest of them with r²SCAN+rVV10. In r²SCAN+rVV10, at that k-point, the undistorted cell's highest filled orbital is 55% on Pd and 45% on Se, counting only what lies within spheres about the atoms.", "No self-trapped hole was found. From the likeliest starting structure it spread too far to count as localised in both functionals, even when the forces that it exerts on the atoms were artificially increased. So the trapping energy is given as 0. A large polaron, wider than the cell, isn't ruled out.", "A starting distortion around a single atom was calculated for Pd and Se. Much of the valence-band top lies on Pd.", "The remaining notes are on the crystal's structure and ground state.", "The crystal lies 10 meV per atom above another structure of this formula, one built by analogy with a form of PtSe₂, in space group P-3m1.", "In r²SCAN+rVV10, a gap as narrow as this crystal's is often half the real one, or less."]}, "run_times": {"this_property": ["Our DFT code, r²SCAN single point, 2 runs (6 atoms): 7 s (72 k-points) and 16 s (320 k-points) on 4 vCPUs (AMD EPYC).", "Our DFT code, r²SCAN single point with band energies (6 atoms, 162 k-points, bands at 277 k-points): 10 s on 16 vCPUs (AMD EPYC).", "Our DFT code, r²SCAN single point with band energies, 2 runs (6 atoms, 162 k-points): 10 s (bands at 15 k-points) and 12 s (bands at 44 k-points) on 4 vCPUs (AMD EPYC).", "Our DFT code, r²SCAN DFPT Γ-point phonons, permittivity and Born charges with their ground state (6 atoms, 320 k-points, further k-points of its own for the field's response): 1.8 min on 16 vCPUs (Intel Xeon)."]}}